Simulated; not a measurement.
{"formula": "Li2ZnCoF6", "space_group": "R3", "property": "magnetic ordering temperature, exchange couplings and magnons", "method": {"name": "r²SCAN+U (U = 2.3 eV on Co) fit to collinear orders' energies, with a classical Monte Carlo", "program": "The DFT code and UppASD 6.0.2", "known_error": "On oxides and fluorides with a U it was mostly too low, and came within a quarter of the measured ordering temperature for 7 of 9 in our first test but only 1 of 11 in a second, where it gave 0.1 to 2 times the measured one, and it was far too high for a ferromagnetic iodide."}, "notes": ["These values belong to the calculated collinear order, which may well not be the real one, and another order would have others.", "The couplings are from the energies of collinear orders, with the relaxed crystal held. 18 runs were made, in cells of up to 40 atoms. The k-meshes have 24 to 60 points.", "The model leaves out anisotropy, which can hold a collinear order against a small gain.", "The Curie–Weiss temperature is much rougher than an ordering temperature, and can have the wrong sign where couplings compete.", "A coupling's neighbours are the number of such pairs that an atom of its first site has, on average.", "With the same couplings, quantum spins S would have mean-field and Curie–Weiss temperatures (S + 1)/S times as large as these classical ones.", "With a U the couplings and magnons may still be too strong. Classical spins order too low, which can hide that in the temperature.", "The remaining notes are on the crystal's structure and ground state.", "In our tests on five chlorides and bromides, the gap in r²SCAN with a U was up to 1.5 eV too narrow. We have tested no fluoride, whose gap may be several eV too narrow.", "r²SCAN+U can choose the wrong magnetic order, or give one to a crystal that really has none."], "caution": "Some of these results are doubtful; see the notes after them.", "values": {"curie_temperature_K": null, "mean_field_temperature_K": null, "curie_weiss_temperature_K": -0.95, "model_keeps_the_order": false, "magnon_bandwidth_meV": null, "mean_spins_with_what_they_induce_μB": {"Co": 3.0}, "chief_couplings": [{"pair": "Co–Co", "distance_Å": 5.08, "neighbours": 6, "J_meV": 0.0}, {"pair": "Co–Co", "distance_Å": 5.45, "neighbours": 6, "J_meV": -0.04}, {"pair": "Co–Co", "distance_Å": 7.45, "neighbours": 6, "J_meV": 0.0}, {"pair": "Co–Co", "distance_Å": 8.81, "neighbours": 6, "J_meV": 0.0}, {"pair": "Co–Co", "distance_Å": 9.02, "neighbours": 6, "J_meV": 0.0}]}, "structure": {"cell": {"a": 5.084, "c": 13.759}, "sites": [["Li", "3a", 0, 0, 0], ["Li", "3a", 0, 0, 0.4972], ["Zn", "3a", 0, 0, 0.2065], ["Co", "3a", 0, 0, 0.706], ["F", "9b", 0.0238, 0.3624, 0.7735], ["F", "9b", 0.0229, 0.6654, 0.2737]], "relaxed_in": "r²SCAN+U (U = 2.3 eV on Co)", "starting_structure": "a calculated one from the Alexandria database"}, "ground_state": {"method": "r²SCAN+U", "program": "dft", "energy_above_hull_meV_per_atom": 13, "magnetic_order": "ferromagnetic", "kind_of_order_is_decided_in_this_method": false}, "notes_on_the_results": {"notes": ["They are fitted to E = −Σ J e·e over pairs of unit vectors, so a positive J favours parallel spins. There are 6 couplings, out to 9.0 Å, which take in those of longer bonds. Of the couplings, 1 is too small to tell from none, and taken as none. The fit misses the energies by 0.00 meV per spin, where those energies span 0.25 meV per spin. One of the orders lies 0.25 meV per spin below the calculated order.", "All of one atom's couplings add up to: Co −0.25 meV.", "Cooled in UppASD, the model ends in another collinear order, 0.25 meV per spin below this order. In that state the Co–Co pairs at 5.45 Å that are parallel in this order have a mean cosine of −1.00, and the Co–Co pairs at 7.45 Å that are parallel in this order have a mean cosine of −1.00.", "In a classical Monte Carlo (UppASD) the cooled state orders at 0.69 K, against 0.97 K in mean field. Since that state isn't the collinear order that was calculated, neither of its temperatures is given as a value.", "The remaining notes are on the crystal's structure and ground state.", "The magnetic order is undecided, since the lowest states are too close to rank with confidence."]}, "run_times": {"this_property": ["r²SCAN+U single point, 2 runs (20 atoms, 49 k-points, spin-polarised): 13 to 16 s each on 4 vCPUs (Intel Xeon).", "r²SCAN+U single point, 16 runs (spin-polarised): from 14 s to 63 s (both of those: 40 atoms, 30 k-points) on 16 vCPUs, summing to 9.5 min.", "UppASD, classical Heisenberg Monte Carlo temperature scan with the model's ground state (1 spin and 15 couplings per cell, supercells of some thousands of spins): 18 s on 16 vCPUs (Intel Xeon).", "Together these used 2.6 vCPU-hours."]}}